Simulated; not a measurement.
{"formula": "TiTaB", "space_group": "Cmcm", "property": "orbital make-up of the electronic states", "method": {"name": "r²SCAN, with Löwdin's projections of the states", "program": "our DFT code", "known_error": "In our tests on 61 crystals, our DFT code and VASP agreed within 0.05 eV on a centre and 1 point on a share nine times in ten, but another choice of orbitals often changes a share by 10 to 60% of itself, and typically moves a centre by 0.1 eV, or by 0.3 for an early metal's d and 0.7 for a metal's p."}, "notes": ["Our DFT code projects the states on free atoms' orbitals, made orthogonal by Löwdin's method, and our own script averages over energy, so counts and shares are approximate.", "A shell's centre is the mean energy of the middle 80% of its filled states, over all its element's atoms, and its marks are the means around their 10% and 90% points. Its count includes its share of the bonds, so a formally empty shell has one too.", "Energies are from the Fermi level, and states are counted down to −17 eV. A shell may have gaps between its marks, so its centre is a mean and needn't be a level. Weight in a distant band can pull a mark far out, and the centre too.", "Densities of states are of both spins, and are converged to about 5%, except beside narrow peaks and in dips. Those at the Fermi level are averaged over about 0.1 eV, so beside a steep edge they take in its tail.", "The rest of the states lies in shells that aren't named, such as most elements' outer s, or in no orbital, as between the atoms. Most metals' empty p shells aren't projected on, so their neighbours' counts and shares take in part of that weight.", "These states are calculated without spin–orbit coupling, which would split Ta 5d."], "structure": {"cell": {"a": 3.293, "b": 15.553, "c": 3.075}, "sites": [["Ti", "4c", 0, 0.0799, 0.25], ["Ta", "4c", 0, 0.3047, 0.25], ["B", "4c", 0, 0.4693, 0.25]], "relaxed_in": "r²SCAN", "starting_structure": "a calculated one from the Alexandria database"}, "values": {"filled_shells": {"Ti 3d": {"electrons_per_atom": 2.8, "centre_eV": -1.79, "lower_mark_eV": -5.2, "upper_mark_eV": -0.2}, "Ta 5d": {"electrons_per_atom": 4.0, "centre_eV": -1.81, "lower_mark_eV": -3.8, "upper_mark_eV": -0.4}, "B 2p": {"electrons_per_atom": 2.6, "centre_eV": -3.51, "lower_mark_eV": -7.6, "upper_mark_eV": -1.2}}, "states_at_the_fermi_level_per_eV_per_atom": 0.91, "mean_states_per_eV_per_atom_in_ranges_from_the_fermi_level": {"−1.5 to 0 eV": 0.87, "−0.3 to 0 eV": 0.91, "0 to 0.3 eV": 0.77, "0 to 1.5 eV": 0.45}, "shares_at_the_fermi_level_percent": {"Ti 3d": 42, "Ta 5d": 40, "B 2p": 5, "the rest": 13}, "states_at_the_fermi_level_per_eV_per_atom_of_its_element": {"Ti 3d": 1.15, "Ta 5d": 1.08, "B 2p": 0.14}}, "ground_state": {"method": "r²SCAN", "program": "our DFT code", "energy_above_hull_meV_per_atom": 73, "magnetic_order": "none"}, "notes_on_the_results": {"notes": ["Within 1.5 eV of the Fermi level the density of states, per eV and atom and averaged over about 0.1 eV, is highest (0.98) at −1.15 eV. It stays above half of that from −2.78 to +0.53 eV, which reaches beyond those 1.5 eV. Within 1.5 eV of the Fermi level it is lowest (0.28) at +1.20 eV."]}, "run_times": {"this_property": ["Our DFT code, r²SCAN single point with density of states (6 atoms, 1,452 k-points, 8,400-point k-mesh for the density of states): 22 s on 16 vCPUs (AMD EPYC)."]}}